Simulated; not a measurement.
{"formula": "Ra3Yb2O5Te", "space_group": "P4/mmm", "property": "relaxed structure and formation energy", "method": {"name": "r²SCAN", "program": "dft", "known_error": "On oxides and halides in our tests, it missed measured formation enthalpies by 0.07 eV per atom and volumes by 1% on average."}, "notes": ["A learned potential took the relaxation's first steps, and DFT finished it. No distortion of lower symmetry was looked for, except any that an order of spins or orbitals brings, so the crystal may be unstable against one.", "A label such as Ra1 counts that element's sites, in the structure's order.", "The formation energy is relative to bcc Ra, fcc Yb, O₂ molecules and trigonal Te.", "r²SCAN binds trivalent Yb too weakly, by about 0.6 eV for each Yb atom beyond its usual error, and divalent YbCl₂ by 0.4, in our tests against measurement. It also puts Yb's filled 4f levels too high, which narrows the gap of a compound of divalent Yb or closes it.", "Radium has no stable isotope, so this crystal is radioactive.", "Beside the open 4f shell of trivalent Ce, Eu or Yb, the gap in r²SCAN usually opens at the 4f levels, and was 4 to 8 times too narrow in our tests on five oxides.", "r²SCAN can choose the wrong magnetic order, or give one to a crystal that really has none."], "caution": "Some of these results are doubtful; see the notes after them.", "structure": {"cell": {"a": 4.414, "c": 12.19}, "sites": [["Ra", "1a", 0, 0, 0], ["Ra", "2g", 0, 0, 0.3351], ["Yb", "2h", 0.5, 0.5, 0.1713], ["O", "1c", 0.5, 0.5, 0], ["O", "4i", 0, 0.5, 0.193], ["Te", "1d", 0.5, 0.5, 0.5]], "relaxed_in": "r²SCAN", "before_relaxation": {"source": "a calculated one, made by putting other elements into a structure from the Materials Project or the Crystallography Open Database, with its cell estimated from like compounds, by learned potentials and a fit to DFT's volumes", "space_group": "P4/mmm", "cell": {"a": 4.43, "c": 12.452}, "sites": [["Ra", "1a", 0, 0, 0], ["Ra", "2g", 0, 0, 0.3342], ["Yb", "2h", 0.5, 0.5, 0.1761], ["O", "1c", 0.5, 0.5, 0], ["O", "4i", 0, 0.5, 0.1988], ["Te", "1d", 0.5, 0.5, 0.5]]}}, "values": {"formation_energy_eV_per_atom": -2.913, "cohesive_energy_eV_per_atom": 5.18, "band_gap_eV": 0.18, "gap_is_direct": false, "least_direct_gap_eV": 0.28, "density_g_per_cm3": 8.61, "volume_Å3_per_atom": 21.59, "magnetic_order": "antiferromagnetic", "kind_of_order_is_decided_in_this_method": false, "net_moment_μB_per_formula_unit": 0.0, "dimensions_of_bonding": 3, "is_polar": false, "nearest_neighbours_Å": {"Yb–O": 2.09, "Ra–O": 2.81, "Ra–Te": 3.71}, "neighbours": {"Ra1": "12 O (4 at 3.12 and 8 at 3.23 Å) [RaO₁₂ cuboctahedron]", "Ra2": "4 O at 2.81 Å, 4 Yb at 3.71 Å and 4 Te at 3.71 Å [RaO₄Te₄ square antiprism]", "Yb": "5 O (1 at 2.09 and 4 at 2.22 Å), 8 Ra (4 at 3.71 and 4 at 3.76 Å) and 1 Te at 4.01 Å [YbO₅Te octahedron, uneven bonds, angles 83 to 97°]", "O1": "2 Yb at 2.09 Å (180° apart) and 4 Ra at 3.12 Å", "O2": "2 Yb at 2.22 Å (166° apart) and 4 Ra (2 at 2.81 and 2 at 3.23 Å)", "Te": "8 Ra at 3.71 Å and 2 Yb at 4.01 Å"}}, "notes_on_the_results": {"notes": ["Through its 12 O, Ra1 shares faces with 6 Ra and 8 Yb, and corners with 12 Ra. Through its 4 O and 4 Te, Ra2 shares faces with 6 Ra and 4 Yb, edges with 4 Ra, and corners with 12 Ra and 4 Yb. Through its 5 O and 1 Te, Yb shares faces with 8 Ra, and corners with 4 Ra and 6 Yb (Yb–O/Te–Yb 166 to 180°).", "No energy above the hull was calculated in this method.", "The magnetic order is undecided, since the lowest states are too close to rank with confidence.", "The magnetic order is in doubt, since the runs that ranked the orders may have filled the orbitals differently.", "Its gap is called direct or indirect in the zone of the magnetic cell, which is twice as large as the crystal's primitive cell and folds its bands. The calculation leaves out spin–orbit coupling, which may narrow or close its gap. In our tests on 257 tellurides, it took 0.2 eV off the gap in the median, and up to 0.6.", "The f electrons can settle in several states here, and a plain start needn't reach the lowest. So after a first relaxation and search of the magnetic orders, the DFT code searched for it, on coarse settings and with no symmetry imposed. The r²SCAN structure and order were then found again, starting from that search's orbitals, which may have less symmetry than the structure that is given. A lower state may still exist, as in a larger cell. Each search of the orbitals was also tried with a negligible U, of 10⁻⁶ eV, which can change where it ends. The crystal isn't compared with competing phases, since their orbitals weren't searched in that way. The ground state wasn't run with spin–orbit coupling, since such a run can't be started from chosen orbitals here."]}, "run_times": {"relaxation_and_ground_state": ["r²SCAN single point, 34 runs: from 57 s (11 atoms, 100 k-points, light settings) to 41 min (11 atoms, 384 k-points, spin-polarised) on 4 vCPUs (Intel Xeon), summing to 6.7 h.", "r²SCAN single point, 10 runs (spin-polarised): from 45 s (22 atoms, 75 k-points, light settings) to 15 min (44 atoms, 24 k-points, light settings) on 16 vCPUs, summing to 26 min.", "r²SCAN single point (11 atoms, 100 k-points, spin-polarised): 11 min on 8 vCPUs (Intel Xeon).", "r²SCAN relaxation, 6 runs (spin-polarised): from 3.4 min (11 atoms, 144 k-points, 7 steps) to 66 min (22 atoms, 192 k-points, 4 steps) on 16 vCPUs (Intel Xeon), summing to 2.0 h.", "r²SCAN relaxation (11 atoms, 168 k-points, spin-polarised, 8 steps): 68 min on 4 vCPUs (Intel Xeon).", "r²SCAN search for the lowest filling of the orbitals, 2 runs (11 atoms, 16 k-points, spin-polarised, light settings): 1.8 to 3.2 min each on 8 vCPUs (Intel Xeon).", "r²SCAN search for the lowest filling of the orbitals, 4 runs (spin-polarised, light settings): from 1.8 min (11 atoms, 12 k-points) to 7.2 min (22 atoms, 8 k-points) on 4 vCPUs (Intel Xeon), summing to 16 min.", "r²SCAN single point with band energies, 6 runs (22 atoms, 192 k-points, spin-polarised): from 17 min (bands at 9 k-points) to 34 min (bands at 100 k-points) on 16 vCPUs (Intel Xeon), summing to 2.4 h.", "Together these used 112 vCPU-hours."]}}